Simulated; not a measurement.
{"formula": "Ba2GaGe", "space_group": "Amm2", "property": "plasma frequency and Fermi velocity", "method": {"name": "r²SCAN", "program": "The DFT code and BoltzTraP2 26.3.1", "known_error": "In our tests on 28 metals, its plasma frequencies missed the measured ones by 13% in the median and were mostly too high, most of all in the magnets Fe and FeSn, at 1.7 and 2.6 times the measured."}, "notes": ["BoltzTraP2 interpolated the bands from 662 irreducible k-points. The sums over the Fermi surface are at 300 K, without spin–orbit coupling. The plasma frequency is Drude's, unscreened. All electrons are taken to have one mean free path λ, which isn't calculated. Correlations that make electrons heavier are left out.", "These are the figures of the magnetic order that is given, and can change much with that order."], "caution": "The crystal's structure or ground state is in some doubt; see the notes after the results.", "structure": {"cell": {"a": 4.371, "b": 5.004, "c": 12.547}, "sites": [["Ba", "2a", 0, 0, 0], ["Ba", "2b", 0.5, 0, 0.277], ["Ga", "2a", 0, 0, 0.6984], ["Ge", "2b", 0.5, 0, 0.5768]], "relaxed_in": "r²SCAN", "starting_structure": "a calculated one from the Open Quantum Materials Database"}, "values": {"plasma_frequency_eV": 1.88, "rms_fermi_velocity_1e5_m_per_s": 3.46, "resistivity_times_mean_free_path_1e-16_ohm_m2": 52.3, "lowest_plasma_frequency_eV": 0.82, "highest_plasma_frequency_eV": 2.25, "resistivity_times_mean_free_path_along_best_axis_1e-16_ohm_m2": 38.0, "resistivity_times_mean_free_path_along_worst_axis_1e-16_ohm_m2": 183, "spin_polarisation_of_current_percent": 10}, "ground_state": {"method": "r²SCAN", "program": "dft", "energy_above_hull_meV_per_atom": 33, "magnetic_order": "ferromagnetic", "kind_of_order_is_decided_in_this_method": false}, "notes_on_the_results": {"notes": ["The plasma frequency is 2.25 eV along a, 2.21 along b and 0.82 along c, with a root mean square of 1.88.", "The resistivity times λ is 38.0 × 10⁻¹⁶ Ω m² along b, 39.1 along a and 183 along c, with a harmonic mean of 52.3.", "The mean plasma frequency is 1.39 eV for the majority spin and 1.26 eV for the minority spin, which add in squares. In these sums the two spins have 0.16 and 0.22 states per eV and atom, with root-mean-square velocities of 3.95 and 3.05 × 10⁵ m/s. With one relaxation time, the current's spin polarisation is 10%, in favour of the majority spin.", "The remaining notes are on the crystal's structure and ground state.", "The magnetic order is undecided, since no order with opposed spins was tried. DFT often gives a metal weak moments that the real one lacks, so this one's may not be real."]}, "run_times": {"this_property": ["r²SCAN single point with band energies, 5 runs (4 atoms, 1,600 k-points, spin-polarised): from 23 s (bands at 100 k-points) to 34 s (bands at 662 k-points) on 16 vCPUs (AMD EPYC), summing to 2.4 min.", "BoltzTraP2, band interpolation and Boltzmann transport, 3 runs (4 atoms, 6 bands): from 3 s (100 irreducible k-points) to 4 s (662 irreducible k-points) on 4 vCPUs (AMD EPYC), summing to 10 s.", "Together these used 39 vCPU-minutes."]}}